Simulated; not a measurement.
{"formula": "ZrTi3N4", "space_group": "Pm-3m", "property": "dilute substitutional solute", "of": {"solute": "Cu"}, "method": {"name": "r²SCAN supercell, relaxed in a fixed cell and corrected for its strain", "program": "dft", "known_error": "In pure non-magnetic metals, plain r²SCAN missed 22 measured heats of solution by 0.13 eV on average and up to 0.5, 32 changes of volume by 0.6 Å³ and up to 3.8, with transition metals' the worst, and 18 bindings with a vacancy by 0.07 eV and up to 0.2, and all three heats at saturation were 0.3 to 0.7 eV too high; no compound was checked."}, "notes": ["One atom of Cu took the place of one of Ti or Zr or N in a supercell of 72 atoms that repeats every 9.7 Å, and the atoms were relaxed in the fixed cell. Each of four unlike sites was calculated.", "No site between the atoms was calculated. Each relaxation kept its starting symmetry, so a lower form with less would have been missed. Zero-point motion and the entropy of vibrations are left out.", "Only the kinds of vacancy beside the solute were calculated, and the host's commonest may be another.", "An element's sites are numbered in the order in which the structure lists them."], "values": {"replaces": "Ti", "heat_of_solution_from_its_element_eV": 1.21, "chemical_potential_of_the_replaced_atom_for_that_heat_from_its_element_eV": -2.86, "heat_of_solution_at_saturation_eV": 1.21, "change_of_volume_Å3_per_solute_atom": 0.8, "strongest_binding_with_a_neighbouring_vacancy_that_is_not_rare_at_that_chemical_potential_eV": 0.2, "that_vacancy_is_of": "Ti"}, "structure": {"cell": {"a": 4.343}, "sites": [["Zr", "1a", 0, 0, 0], ["Ti", "3c", 0, 0.5, 0.5], ["N", "1b", 0.5, 0.5, 0.5], ["N", "3d", 0.5, 0, 0]], "relaxed_in": "r²SCAN", "starting_structure": "an ordered model of a disordered alloy, made by putting other elements into a structure from the Materials Project or the Crystallography Open Database and relaxing it with the learned potential PET-OMat"}, "ground_state": {"method": "r²SCAN", "program": "dft", "energy_above_hull_meV_per_atom": 74, "magnetic_order": "none"}, "notes_on_the_results": {"notes": ["Its heat of solution on Ti is 1.21 eV, counted from fcc Cu (space group Fm-3m). That is for the growth of the host that favours the solute most, with a chemical potential, counted from the element at 0 K, of −2.86 eV for Ti, in equilibrium with N₂ gas at 1000 K and 1 bar and solid ZrN from our own calculations. It would be 1.69 eV on Zr, 2.00 eV on N1 and 3.65 eV on N2, in the growth that favours each. So those differences aren't site preferences. In a growth in which the host is poorest in Ti, the Cu prefers the site of Ti to that of Zr by 0.49 eV. In a growth in which the host is poorest in Zr, the Cu prefers the site of Ti to that of Zr by 0.49 eV. In a growth in which the host is poorest in N, the Cu prefers the site of N1 to that of Ti by 1.09 eV. None of the compounds of Cu that were calculated would form first in that growth, so the heat at saturation is the same. The higher that is, the less dissolves. The host lies 74 meV per atom above its competing phases, which set the chemical potentials. Its own atoms' are on average that much higher, and one element's may be several times that, which would shift the heats.", "Relaxing moves the nearest atoms: 6 N by 0.09 Å outwards on average. By the cell's stress and the host's bulk modulus, each atom of Cu would swell the crystal by 0.8 Å³, or 8% of a mean atom's volume. The Cu has next to no moment.", "Its binding energy with a vacancy of Ti at 3.07 Å is 0.20 eV, so they attract. There the Cu, which is on Ti, moves 1.01 Å towards the empty site, which is 33% of the way. With other neighbours it is 0.98 eV for N1 at 2.17 Å and 0.66 eV for N2 at 2.17 Å. Each is counted from the solute and the vacancy in cells of their own, with every cell corrected for its strain. With the vacancy of N1 at 2.17 Å, the Cu has gone 41% of the way to that site, and the pair might part more easily by leaving it there. A lone vacancy takes −0.27 eV on Ti, 1.77 eV on N1 and 2.11 eV on N2, in the growth for which the heat of solution is given. A kind that takes over 0.3 eV more than the cheapest is rare, and its binding doesn't count."]}, "run_times": {"this_property": ["Choice of a supercell: 3 s on 16 vCPUs (AMD EPYC).", "r²SCAN single point (8 atoms, 1,944 k-points): 72 s on 4 vCPUs (AMD EPYC).", "r²SCAN single point, 25 runs: from 25 s (8 atoms, 1,944 k-points) to 7.1 min (71 atoms, 6×6×6 k-mesh) on 16 vCPUs (AMD EPYC), summing to 55 min.", "r²SCAN relaxation in a fixed cell, 20 runs (3×3×3 k-mesh): from 20 s (72 atoms, 5 steps) to 3.5 min (71 atoms, 11 steps) on 16 vCPUs, summing to 23 min.", "Together these used 21 vCPU-hours.", "Its runs, timed or not, include those on the perfect crystal, but not any shared ones behind its elements' energies and its competing phases."]}}